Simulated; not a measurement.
{"formula": "BaRh6SiSb3", "space_group": "P-6m2", "property": "plasma frequency and Fermi velocity", "method": {"name": "r²SCAN", "program": "The DFT code and BoltzTraP2 26.3.1", "known_error": "In our tests on 28 metals, its plasma frequencies missed the measured ones by 13% in the median and were mostly too high, most of all in the magnets Fe and FeSn, at 1.7 and 2.6 times the measured."}, "notes": ["BoltzTraP2 interpolated the bands from 228 irreducible k-points. The sums over the Fermi surface are at 300 K, without spin–orbit coupling. The plasma frequency is Drude's, unscreened. All electrons are taken to have one mean free path λ, which isn't calculated. Correlations that make electrons heavier are left out."], "values": {"plasma_frequency_eV": 3.18, "rms_fermi_velocity_1e5_m_per_s": 4.33, "resistivity_times_mean_free_path_1e-16_ohm_m2": 22.2, "lowest_plasma_frequency_eV": 3.16, "highest_plasma_frequency_eV": 3.2, "resistivity_times_mean_free_path_along_best_axis_1e-16_ohm_m2": 21.8, "resistivity_times_mean_free_path_along_worst_axis_1e-16_ohm_m2": 23.0}, "structure": {"cell": {"a": 7.523, "c": 3.997}, "sites": [["Ba", "1a", 0, 0, 0], ["Rh", "3j", 0.5237, 0.4763, 0], ["Rh", "3k", 0.2124, 0.7876, 0.5], ["Si", "1c", "1/3", "2/3", 0], ["Sb", "3k", 0.8052, 0.1948, 0.5]], "relaxed_in": "r²SCAN", "starting_structure": "a calculated one from the Open Quantum Materials Database"}, "ground_state": {"method": "r²SCAN", "program": "dft", "energy_above_hull_meV_per_atom": 44, "magnetic_order": "none"}, "notes_on_the_results": {"notes": ["The plasma frequency is 3.20 eV in the ab plane and 3.16 along c, with a root mean square of 3.18. On their own k-mesh, these sums have 0.37 states per eV and atom at the Fermi level.", "The resistivity times λ is 21.8 × 10⁻¹⁶ Ω m² in the ab plane and 23.0 along c, with a harmonic mean of 22.2."]}, "run_times": {"this_property": ["r²SCAN single point with band energies (11 atoms, 270 k-points, bands at 49 k-points): 37 s on 4 vCPUs (AMD EPYC).", "r²SCAN single point with band energies, 4 runs (11 atoms, 270 k-points): from 9 s (bands at 108 k-points) to 37 s (bands at 320 k-points) on 16 vCPUs (AMD EPYC), summing to 99 s.", "BoltzTraP2, band interpolation and Boltzmann transport, 3 runs (11 atoms, 5 bands): from 4 s (49 irreducible k-points) to 5 s (228 irreducible k-points) on 4 vCPUs (AMD EPYC), summing to 13 s.", "Together these used 30 vCPU-minutes."]}}